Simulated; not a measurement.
{"formula": "Ta3VC2As2", "space_group": "P3m1", "property": "orbital make-up of the electronic states", "method": {"name": "r²SCAN, with Löwdin's projections of the states", "program": "our DFT code", "known_error": "In our tests on 61 crystals, our DFT code and VASP agreed within 0.05 eV on a centre and 1 point on a share nine times in ten, but another choice of orbitals often changes a share by 10 to 60% of itself, and typically moves a centre by 0.1 eV, or by 0.3 for an early metal's d and 0.7 for a metal's p."}, "notes": ["Our DFT code projects the states on free atoms' orbitals, made orthogonal by Löwdin's method, and our own script averages over energy, so counts and shares are approximate.", "A shell's centre is the mean energy of the middle 80% of its filled states, over all its element's atoms, and its marks are the means around their 10% and 90% points. Its count includes its share of the bonds, so a formally empty shell has one too.", "Energies are from the Fermi level, and states are counted down to −17 eV. A shell may have gaps between its marks, so its centre is a mean and needn't be a level. Weight in a distant band can pull a mark far out, and the centre too.", "Densities of states are of both spins, and are converged to about 5%, except beside narrow peaks and in dips. Those at the Fermi level are averaged over about 0.1 eV, so beside a steep edge they take in its tail.", "The rest of the states lies in shells that aren't named, such as most elements' outer s, or in no orbital, as between the atoms. Most metals' empty p shells aren't projected on, so their neighbours' counts and shares take in part of that weight.", "These states are calculated without spin–orbit coupling, which would split Ta 5d."], "structure": {"cell": {"a": 3.29, "c": 11.624}, "sites": [["Ta", "1a", 0, 0, 0], ["Ta", "1a", 0, 0, 0.3194], ["Ta", "1b", "1/3", "2/3", 0.514], ["V", "1b", "1/3", "2/3", 0.8212], ["C", "1c", "2/3", "1/3", 0.4166], ["C", "1c", "2/3", "1/3", 0.9041], ["As", "1a", 0, 0, 0.6734], ["As", "1b", "1/3", "2/3", 0.1602]], "relaxed_in": "r²SCAN", "starting_structure": "a calculated one from the Open Quantum Materials Database"}, "values": {"filled_shells": {"Ta 5d": {"electrons_per_atom": 4.0, "centre_eV": -4.21, "lower_mark_eV": null, "upper_mark_eV": -1.1}, "V 3d": {"electrons_per_atom": 3.9, "centre_eV": -2.86, "lower_mark_eV": -6.8, "upper_mark_eV": -0.5}, "C 2p": {"electrons_per_atom": 3.3, "centre_eV": -5.12, "lower_mark_eV": -7.1, "upper_mark_eV": -3.2}, "As 4s": {"electrons_per_atom": 1.5, "centre_eV": -12.25, "lower_mark_eV": -13.7, "upper_mark_eV": -8.6}, "As 4p": {"electrons_per_atom": 3.7, "centre_eV": -4.35, "lower_mark_eV": -7.1, "upper_mark_eV": -1.7}}, "states_at_the_fermi_level_per_eV_per_atom": 0.37, "mean_states_per_eV_per_atom_in_ranges_from_the_fermi_level": {"−1.5 to 0 eV": 0.3, "−0.3 to 0 eV": 0.34, "0 to 0.3 eV": 0.41, "0 to 1.5 eV": 0.59}, "shares_at_the_fermi_level_percent": {"Ta 5d": 45, "V 3d": 36, "As 4p": 11, "C 2p": 5, "As 4s": 1, "the rest": 3}, "states_at_the_fermi_level_per_eV_per_atom_of_its_element": {"Ta 5d": 0.44, "V 3d": 1.04, "C 2p": 0.074, "As 4s": 0.014, "As 4p": 0.15}}, "ground_state": {"method": "r²SCAN", "program": "our DFT code", "energy_above_hull_meV_per_atom": 25, "magnetic_order": "none"}, "notes_on_the_results": {"notes": ["Part of Ta 5d lies far down, among the s bands, which pull its lower mark down to −10.0 eV, so that isn't given as a value.", "Within 1.5 eV of the Fermi level the density of states, per eV and atom and averaged over about 0.1 eV, is highest (0.86) at +0.75 eV. Within 1.5 eV of the Fermi level it is lowest (0.18) at −0.95 eV."]}, "run_times": {"this_property": ["Our DFT code, r²SCAN single point with density of states (8 atoms, 432 k-points, 3,174-point k-mesh for the density of states): 22 s on 16 vCPUs (AMD EPYC)."]}}